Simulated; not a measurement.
{"formula": "AgTaO(SeO3)2", "space_group": "Cmcm", "property": "band gap", "method": {"name": "HSE06, without phonons or spin–orbit coupling, but for the values that name the coupling", "program": "dft", "known_error": "In our tests on 25 oxides of early transition metals to which it gave 2 to 4 eV, HSE06 missed the measured gap, mostly an edge of absorption, by 0.4 eV on average, and was usually too wide."}, "notes": ["The change that spin–orbit coupling makes to the gap is from HSE06 made self-consistent with it.", "Coordinates of k are in the reciprocal axes of the conventional cell."], "structure": {"cell": {"a": 10.675, "b": 7.766, "c": 7.28}, "sites": [["Ag", "4a", 0, 0, 0], ["Ta", "4b", 0, 0.5, 0], ["Se", "8g", 0.2128, 0.2368, 0.25], ["O", "4c", 0, 0.5838, 0.25], ["O", "8g", 0.1469, 0.0425, 0.25], ["O", "16h", 0.1317, 0.3291, 0.0656]], "relaxed_in": "r²SCAN+rVV10", "starting_structure": "a measured one from the Crystallography Open Database"}, "values": {"band_gap_eV": 3.7, "gap_type": "direct", "valence_top_at": "zone-boundary point k = (0.5, 0.5, 0)", "conduction_bottom_at": "zone-boundary point k = (0.5, 0.5, 0)", "least_direct_gap_eV": 3.7, "band_gap_with_spin_orbit_eV": 3.59, "gap_type_with_spin_orbit": "indirect, but nearly direct", "least_direct_gap_with_spin_orbit_eV": 3.62}, "measured": ["Measured: band gap 3.55 eV (powder, 295 K, diffuse reflectance)."], "ground_state": {"method": "r²SCAN+rVV10", "program": "dft", "energy_above_hull_meV_per_atom": 0, "band_gap_eV": 2.51, "band_gap_with_spin_orbit_eV": 2.4, "magnetic_order": "none"}, "run_times": {"this_property": ["HSE06 single point (22 atoms, 48 k-points): 31 s on 16 vCPUs (AMD EPYC).", "HSE06 single point with band energies (22 atoms, 3×3×3 k-mesh, bands at 2 k-points): 34 s on 16 vCPUs (AMD EPYC).", "HSE06+SOC single point with band energies (22 atoms, 3×3×3 k-mesh, bands at 2 k-points): 4.0 min on 16 vCPUs (AMD EPYC).", "Together these used 82 vCPU-minutes."]}}